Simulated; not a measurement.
{"formula": "Ba3MgRe2N6", "space_group": "P-3m1", "property": "band gap", "method": {"name": "HSE06, without phonons or spin–orbit coupling, but for the values that name the coupling", "program": "dft", "known_error": "In our tests on 150 semiconductors to which it gave 1 to 4 eV, HSE06 missed the measured gap by 0.3 eV on average, and was up to about 1 eV too narrow in ionic ones."}, "notes": ["The change that spin–orbit coupling makes to the gap is from HSE06 made self-consistent with it."], "values": {"band_gap_eV": 2.07, "gap_type": "indirect", "valence_top_at": "Γ", "conduction_bottom_at": "A", "least_direct_gap_eV": 2.12, "least_direct_gap_at": "A", "band_gap_with_spin_orbit_eV": 2.02, "least_direct_gap_with_spin_orbit_eV": 2.06}, "structure": {"cell": {"a": 6.12, "c": 7.121}, "sites": [["Ba", "1a", 0, 0, 0], ["Ba", "2d", "1/3", "2/3", 0.3014], ["Mg", "1b", 0, 0, 0.5], ["Re", "2d", "1/3", "2/3", 0.7527], ["N", "6i", 0.1694, 0.8306, 0.697]], "relaxed_in": "r²SCAN", "starting_structure": "a calculated one from the Alexandria database"}, "ground_state": {"method": "r²SCAN", "program": "dft", "energy_above_hull_meV_per_atom": 0, "band_gap_eV": 1.48, "band_gap_with_spin_orbit_eV": 1.43, "magnetic_order": "none"}, "run_times": {"this_property": ["HSE06 single point with band energies (12 atoms, 100 k-points, bands at 4 k-points): 19 s on 16 vCPUs (AMD EPYC).", "HSE06 single point (12 atoms, 18 k-points): 7 s on 16 vCPUs (AMD EPYC).", "HSE06+SOC single point (12 atoms, 18 k-points): 50 s on 16 vCPUs (Intel Xeon).", "Together these used 20 vCPU-minutes."]}}